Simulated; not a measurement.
{"formula": "LiNO3·3H2O", "space_group": "Cmcm", "property": "electronic permittivity and Born charges", "method": {"name": "HSE06 perturbation theory, with the ions held, on the structure from r²SCAN+rVV10", "program": "dft", "known_error": "In our tests of HSE06 on 19 crystals without moments, the electronic permittivity was typically 2% from the measured one, and at worst 35% too low, but no tested crystal was molecular or hydrogen-bonded."}, "notes": ["The indices and the reflectance, at normal incidence, hold well below the gap and above the vibrations, and the polarisability is by Clausius and Mossotti's relation. A single permittivity is a mean over directions, and the single index and the reflectance follow from the mean electronic permittivity. The principal indices are listed lowest first, and the birefringence is their spread.", "Tensors have x along a and y in the plane of a and b, and a Born tensor is that of the atom at its site's listed position, with a row for each direction of the field. An element's sites are numbered in the structure's order.", "The remaining notes are on the crystal's structure and ground state.", "The gap in r²SCAN+rVV10 is typically 20 to 30% too narrow, by our tests."], "caution": "Some of these results are doubtful; see the notes after them.", "values": {"electronic_permittivity": 2.14, "refractive_index": 1.46, "principal_refractive_indices": [1.374, 1.487, 1.528], "birefringence": 0.154, "reflectance_below_the_gap": 0.035, "electronic_polarisability_Å3_per_formula_unit": 7.97, "electronic_permittivity_tensor": [[1.89, 0, 0], [0, 2.33, 0], [0, 0, 2.21]], "born_charges_e": [{"site": "Li", "mean": 1.14, "tensor": [[1.1, 0, 0], [0, 1.21, 0.03], [0, 0.26, 1.11]]}, {"site": "N", "mean": 1.95, "tensor": [[0.2, 0, 0], [0, 2.81, 0], [0, 0, 2.85]]}, {"site": "H1", "mean": 0.48, "tensor": [[0.34, 0, 0], [0, 0.36, 0.26], [0, 0.29, 0.75]]}, {"site": "H2", "mean": 0.55, "tensor": [[0.53, -0.31, 0], [-0.3, 0.81, 0], [0, 0, 0.33]]}, {"site": "H3", "mean": 0.55, "tensor": [[0.44, 0.2, 0], [0.28, 0.77, 0], [0, 0, 0.44]]}, {"site": "O1", "mean": -1.18, "tensor": [[-0.5, 0, 0], [0, -2.2, 0], [0, 0, -0.84]]}, {"site": "O2", "mean": -0.99, "tensor": [[-0.96, 0, 0], [0, -0.99, 0], [0, 0, -1.02]]}, {"site": "O3", "mean": -1.03, "tensor": [[-0.35, 0, 0], [0, -1.12, -0.47], [0, -0.41, -1.62]]}, {"site": "O4", "mean": -1.02, "tensor": [[-0.88, -0.05, 0], [-0.02, -1.24, 0], [0, 0, -0.94]]}]}, "measured": ["Measured: refractive index 1.365 (single crystal, at 589 nm, least principal value).", "Measured: refractive index 1.523 (single crystal, at 589 nm, greatest principal value)."], "structure": {"cell": {"a": 6.492, "b": 12.566, "c": 5.933}, "sites": [["Li", "4a", 0, 0, 0], ["N", "4c", 0, 0.2161, 0.25], ["H", "8f", 0, 0.3056, 0.6195], ["H", "8g", 0.186, 0.5408, 0.25], ["H", "8g", 0.2041, 0.4171, 0.25], ["O", "4c", 0, 0.3168, 0.25], ["O", "4c", 0, 0.6476, 0.25], ["O", "8f", 0, 0.1684, 0.066], ["O", "8g", 0.2152, 0.982, 0.25]], "relaxed_in": "r²SCAN+rVV10", "starting_structure": "a measured one from the Crystallography Open Database"}, "ground_state": {"method": "r²SCAN+rVV10", "program": "dft", "energy_above_hull_meV_per_atom": 1, "magnetic_order": "none"}, "notes_on_the_results": {"notes": ["The structure's stability wasn't tested in HSE06. In r²SCAN+rVV10 a vibration at Γ is imaginary, at 156i cm⁻¹.", "The remaining notes are on the crystal's structure and ground state.", "Its volume ends 7% smaller than in the measured structure from which it began. The calculation leaves out thermal and zero-point expansion."]}, "run_times": {"this_property": ["HSE06 single point (28 atoms, 16 k-points): 13 s on 16 vCPUs (AMD EPYC).", "HSE06 DFPT permittivity and Born charges with their ground state (28 atoms, 16 k-points, further k-points of its own for the field's response): 37 s on 16 vCPUs (AMD EPYC).", "Together these used 13 vCPU-minutes."]}}